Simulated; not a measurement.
{"formula": "La5Au", "space_group": "Cm", "property": "Bader charges", "method": {"name": "r²SCAN, with Bader's analysis of the density", "program": "our DFT code", "known_error": "In our tests on over 100 crystals, our DFT code's and VASP's mean charges of an element differed by 0.01 e in the median, and by about 0.3 e at most, in perchlorates, where our DFT code's match a calculation with all the electrons."}, "notes": ["Sites are numbered by element in the order of the structure's list, and are given only where an element's atoms differ by 0.05 e or more.", "A Bader charge is not an oxidation state: in a salt it's usually smaller, and in an alloy it also counts how the atoms share the space.", "Our own script averages the atoms' charges, and gives any maximum of the density on a bond between two like atoms of a non-metal or metalloid to those atoms.", "Electrons between the atoms, as in an electride, count as an atom's unless the density has a maximum there.", "The values leave out spin–orbit coupling."], "caution": "The crystal's structure or ground state is in some doubt; see the notes after the results.", "structure": {"cell": {"a": 12.888, "b": 3.834, "c": 8.996, "beta": 110.59}, "sites": [["La", "2a", 0, 0, 0], ["La", "2a", 0.0235, 0, 0.4158], ["La", "2a", 0.2918, 0, 0.1494], ["La", "2a", 0.3436, 0, 0.6104], ["La", "2a", 0.6589, 0, 0.7766], ["Au", "2a", 0.6927, 0, 0.3394]], "relaxed_in": "r²SCAN", "starting_structure": "a calculated one from the Alexandria database"}, "values": {"mean_charges_e": {"La": 0.35, "Au": -1.75}, "charges_of_unlike_sites_e": {"La1": 0.33, "La2": 0.4, "La3": 0.43, "La4": 0.51, "La5": 0.08}, "mean_basin_volumes_Å3": {"La": 34.7, "Au": 34.4}}, "ground_state": {"method": "r²SCAN", "program": "our DFT code", "energy_above_hull_meV_per_atom": 42, "magnetic_order": "ferromagnetic"}, "notes_on_the_results": {"notes": ["The remaining notes are on the crystal's structure and ground state.", "Another structure of this formula, one from Alexandria in space group P4/mmm, lies 28 meV per atom below the crystal.", "DFT often gives a metal weak moments that the real one lacks, so this one's may not be real."]}, "run_times": {"this_property": ["Our DFT code, r²SCAN single point with Bader charges, 2 runs (6 atoms, 441 k-points, spin-polarised): 2.5 to 5.5 min each on 16 vCPUs (AMD EPYC)."]}}